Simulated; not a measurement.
{"formula": "CePd2Al8", "space_group": "C2/m", "property": "plasma frequency and Fermi velocity", "method": {"name": "r²SCAN", "program": "The DFT code and BoltzTraP2 26.3.1", "known_error": "In our tests on 28 metals, its plasma frequencies missed the measured ones by 13% in the median and were mostly too high, most of all in the magnets Fe and FeSn, at 1.7 and 2.6 times the measured."}, "notes": ["BoltzTraP2 interpolated the bands from 3335 irreducible k-points. The sums over the Fermi surface are at 300 K, without spin–orbit coupling. The plasma frequency is Drude's, unscreened. All electrons are taken to have one mean free path λ, which isn't calculated. Correlations that make electrons heavier are left out.", "These are the figures of the magnetic order that is given, and can change much with that order.", "Where Ce's 4f states lie at the Fermi level, their correlation can make the real velocity and plasma frequency far lower.", "The remaining notes are on the crystal's structure and ground state.", "r²SCAN leaves the 4f electron of trivalent Ce at the Fermi level, which can make an insulator a metal. A partly filled 4f shell has several states in r²SCAN, and a calculation can end in one that is up to 0.1 eV per atom above the lowest.", "r²SCAN can give a metal moments that are too large, or that the real one lacks, and can choose the wrong order."], "caution": "The crystal's structure or ground state is in some doubt; see the notes after the results.", "values": {"plasma_frequency_eV": 3.4, "rms_fermi_velocity_1e5_m_per_s": 6.28, "resistivity_times_mean_free_path_1e-16_ohm_m2": 28.5, "lowest_plasma_frequency_eV": 2.99, "highest_plasma_frequency_eV": 3.77, "resistivity_times_mean_free_path_along_best_axis_1e-16_ohm_m2": 24.0, "resistivity_times_mean_free_path_along_worst_axis_1e-16_ohm_m2": 35.4}, "structure": {"cell": {"a": 11.534, "b": 4.413, "c": 9.133, "beta": 123.21}, "sites": [["Ce", "2a", 0, 0, 0], ["Pd", "4i", 0.1916, 0, 0.7675], ["Al", "4i", 0.0693, 0, 0.4157], ["Al", "4i", 0.2934, 0, 0.3683], ["Al", "4i", 0.3407, 0, 0.1029], ["Al", "4i", 0.3768, 0, 0.7039]], "relaxed_in": "r²SCAN", "starting_structure": "a calculated one from the Open Quantum Materials Database"}, "ground_state": {"method": "r²SCAN", "program": "dft", "energy_above_hull_meV_per_atom": 0, "magnetic_order": "antiferromagnetic", "kind_of_order_is_decided_in_this_method": false}, "notes_on_the_results": {"notes": ["The plasma frequency is 3.77 eV at 3° from the normal to the bc plane, 3.39 along b and 2.99 at 3° from c, with a root mean square of 3.40. On their own k-mesh, these sums have 0.20 states per eV and atom at the Fermi level.", "The resistivity times λ is 24.0 × 10⁻¹⁶ Ω m² at 10° from the normal to the bc plane, 28.4 along b and 35.4 at 10° from c, with a harmonic mean of 28.5.", "The remaining notes are on the crystal's structure and ground state.", "The magnetic order is undecided, since the lowest states are too close to rank with confidence."]}, "run_times": {"this_property": ["r²SCAN single point with band energies, 18 runs (22 atoms, 288 k-points, spin-polarised): from 1.9 min (bands at 60 k-points) to 3.8 min (bands at 320 k-points) on 16 vCPUs (AMD EPYC), summing to 55 min.", "BoltzTraP2, band interpolation and Boltzmann transport, 4 runs (22 atoms): from 4 s (22 bands, 60 irreducible k-points) to 12 s (22 bands, 1,132 irreducible k-points) on 4 vCPUs (Intel Xeon), summing to 27 s.", "BoltzTraP2, band interpolation and Boltzmann transport (22 atoms, 24 bands, 3,335 irreducible k-points): 44 s on 32 vCPUs (AMD EPYC).", "Together these used 15 vCPU-hours."]}}